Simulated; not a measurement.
{"series": "A free film of HfO2, 6 layers of cations thick, with 4 in each, at its crystal's own lattice, doped with 1 × (2 La for Hf and 1 O vacancy) in the cell", "what_changes": "the phase and its face", "about": "These values are gathered from the members' own records, and the series may have further members that aren't given here. A pair of members is compared in the methods that have both. The methods disagree on it if two put it in opposite orders, each by more than any stated margin, and it's otherwise too close to tell if one is within that margin. Signs are counted likewise. A percentage is null where the mean size is within the margin. Agreement between methods doesn't show that they're right.", "quantities": [{"quantity": "the segregation energy from the middle to the top layer, in eV for each atom of the first-named dopant", "methods_and_checks": ["Single points, in VASP unless another code is named, on r²SCAN+rVV10 structures that the learned potential PET-MAD searched, at 0 K with static nuclei. One-shot HSE06 is HSE06's energy and levels on r²SCAN+rVV10's orbitals, without self-consistency. Each member is in the lowest form that was found to keep its phase and its dopants' depth, and their sites in those needn't be alike. r²SCAN+rVV10's segregation energies, against 4 estimated from annealed surfaces (Y in ZrO2 and Al2O3, Ca in MgO and Mg in Al2O3): 143% off on average (our mark is 50%), and 3 are too large in size; 4 of 4 have the right sign. This missed our marks. Their trends across dopants, and the solution energies, are unchecked. A search with twice the effort, from another seed, found a lower form, by over 0.05 eV a cell, in 3 of 35 of the dopants' depths that keep their phase. The largest gain was 1.05 eV a cell, or 70% of their mean solution energy."], "members": [{"member": "antipolar orthorhombic (Pbca), (001)", "note": "Its record lists doubts. Both faces are grooved, as each outer plane has only half of its cations, in ridges. The layers here are equal groups of cations in order of height, so the top one is the ridge and half of the plane under it, and the second has the rest of that plane and half of the next. The middle has that one's other half, so a dopant there can lie as near a face as one in the second layer. Depths count from halfway up the ridge.", "r²SCAN+rVV10": -1.258, "r²SCAN": -1.191, "PBEsol": -1.107, "LDA": -1.201, "one-shot HSE06": -1.128}, {"member": "monoclinic (P2₁/c), (-111)", "note": "Its record lists doubts. With the dopants in the second layer, the O vacancy has ended at or partly at the top face, so the values there include its own segregation.", "r²SCAN+rVV10": -1.635, "r²SCAN": -1.64, "PBEsol": -1.53, "LDA": -1.558, "one-shot HSE06": -1.645}, {"member": "monoclinic (P2₁/c), (001)", "note": "Its record lists doubts. ", "r²SCAN+rVV10": -2.01, "r²SCAN": -1.926, "PBEsol": -1.847, "LDA": -2.043, "one-shot HSE06": -1.835}, {"member": "monoclinic (P2₁/c), (111)", "r²SCAN+rVV10": -1.739, "r²SCAN": -1.721, "PBEsol": -1.584, "LDA": -1.653, "one-shot HSE06": -1.709}, {"member": "polar orthorhombic (Pca2₁), (001), with 2 × (OH⁻ added on the polarisation's positive face and H⁺ added on its negative one)", "note": "Its record lists doubts. With the dopants in the middle, the bonds of a face's layer change by 0.50 Å, though the film passes our mark, so the values that count from it include that rearrangement. Its top is the polarisation's negative face.", "r²SCAN+rVV10": -1.071, "r²SCAN": -1.026, "PBEsol": -0.85, "LDA": -0.891, "one-shot HSE06": -0.961}, {"member": "polar orthorhombic (Pca2₁), (010)", "note": "Its record lists doubts. With the dopants in the middle, a lower form only narrowly fails our mark for keeping the phase, so no value here counts from there."}, {"member": "polar orthorhombic (Pca2₁), (100)", "note": "Its record lists doubts. With the dopants in the middle, the bonds of a face's layer change by 0.39 Å, though the film passes our mark, so the values that count from it include that rearrangement.", "r²SCAN+rVV10": -1.545, "r²SCAN": -1.469, "PBEsol": -1.385, "LDA": -1.526, "one-shot HSE06": -1.381}, {"member": "polar orthorhombic (Pca2₁), (111), with 1 × (OH⁻ added on the polarisation's positive face and H⁺ added on its negative one)", "note": "Its record lists doubts. Its top is the polarisation's negative face.", "r²SCAN+rVV10": -1.157, "r²SCAN": -1.099, "PBEsol": -0.996, "LDA": -1.051, "one-shot HSE06": -1.048}, {"member": "tetragonal (P4₂/nmc), (101)", "note": "The film leaves its phase with the dopants in the middle, so no value here counts from that. The undoped film may have such a lower form too, whether or not its own record has found one, so this doesn't show that the dopants cause it."}], "agreement": {"margin": 0.03, "all methods": {"on_each_member's_sign": {"agree": 7, "disagree": 0}, "on_each_pair's_order": {"agree": 21, "disagree": 0}}, "r²SCAN against r²SCAN+rVV10": {"on_each_member's_sign": {"agree": 7, "disagree": 0}, "on_each_pair's_order": {"agree": 21, "disagree": 0}, "mean_difference": 0.049, "mean_absolute_difference_as_percent_of_the_mean_size": 3.4, "mean_absolute_difference_in_changes_between_members_as_percent_of_their_mean_size": 9.3}, "PBEsol against r²SCAN+rVV10": {"on_each_member's_sign": {"agree": 7, "disagree": 0}, "on_each_pair's_order": {"agree": 21, "disagree": 0}, "mean_difference": 0.159, "mean_absolute_difference_as_percent_of_the_mean_size": 10.7, "mean_absolute_difference_in_changes_between_members_as_percent_of_their_mean_size": 8.7}, "LDA against r²SCAN+rVV10": {"on_each_member's_sign": {"agree": 7, "disagree": 0}, "on_each_pair's_order": {"agree": 21, "disagree": 0}, "mean_difference": 0.0703, "mean_absolute_difference_as_percent_of_the_mean_size": 5.4, "mean_absolute_difference_in_changes_between_members_as_percent_of_their_mean_size": 19.3}, "one-shot HSE06 against r²SCAN+rVV10": {"on_each_member's_sign": {"agree": 7, "disagree": 0}, "on_each_pair's_order": {"agree": 21, "disagree": 0}, "mean_difference": 0.101, "mean_absolute_difference_as_percent_of_the_mean_size": 7.0, "mean_absolute_difference_in_changes_between_members_as_percent_of_their_mean_size": 19.4}}}, {"quantity": "the segregation energy from the middle to the second layer, in eV for each atom of the first-named dopant", "methods_and_checks": ["Single points, in VASP unless another code is named, on r²SCAN+rVV10 structures that the learned potential PET-MAD searched, at 0 K with static nuclei. One-shot HSE06 is HSE06's energy and levels on r²SCAN+rVV10's orbitals, without self-consistency. Each member is in the lowest form that was found to keep its phase and its dopants' depth, and their sites in those needn't be alike. r²SCAN+rVV10's segregation energies, against 4 estimated from annealed surfaces (Y in ZrO2 and Al2O3, Ca in MgO and Mg in Al2O3): 143% off on average (our mark is 50%), and 3 are too large in size; 4 of 4 have the right sign. This missed our marks. Their trends across dopants, and the solution energies, are unchecked. A search with twice the effort, from another seed, found a lower form, by over 0.05 eV a cell, in 3 of 35 of the dopants' depths that keep their phase. The largest gain was 1.05 eV a cell, or 70% of their mean solution energy."], "members": [{"member": "antipolar orthorhombic (Pbca), (001)", "note": "Its record lists doubts. Both faces are grooved, as each outer plane has only half of its cations, in ridges. The layers here are equal groups of cations in order of height, so the top one is the ridge and half of the plane under it, and the second has the rest of that plane and half of the next. The middle has that one's other half, so a dopant there can lie as near a face as one in the second layer. Depths count from halfway up the ridge.", "r²SCAN+rVV10": -0.45, "r²SCAN": -0.483, "PBEsol": -0.356, "LDA": -0.239, "one-shot HSE06": -0.494}, {"member": "monoclinic (P2₁/c), (-111)", "note": "Its record lists doubts. With the dopants in the second layer, the O vacancy has ended at or partly at the top face, so the values there include its own segregation.", "r²SCAN+rVV10": -0.342, "r²SCAN": -0.304, "PBEsol": -0.336, "LDA": -0.432, "one-shot HSE06": -0.332}, {"member": "monoclinic (P2₁/c), (001)", "note": "Its record lists doubts. ", "r²SCAN+rVV10": -1.206, "r²SCAN": -1.182, "PBEsol": -1.2, "LDA": -1.282, "one-shot HSE06": -1.211}, {"member": "monoclinic (P2₁/c), (111)", "r²SCAN+rVV10": -0.734, "r²SCAN": -0.734, "PBEsol": -0.677, "LDA": -0.72, "one-shot HSE06": -0.741}, {"member": "polar orthorhombic (Pca2₁), (010)", "note": "Its record lists doubts. With the dopants in the middle, a lower form only narrowly fails our mark for keeping the phase, so no value here counts from there."}, {"member": "polar orthorhombic (Pca2₁), (100)", "note": "Its record lists doubts. With the dopants in the middle, the bonds of a face's layer change by 0.39 Å, though the film passes our mark, so the values that count from it include that rearrangement.", "r²SCAN+rVV10": -0.804, "r²SCAN": -0.77, "PBEsol": -0.845, "LDA": -0.96, "one-shot HSE06": -0.818}, {"member": "tetragonal (P4₂/nmc), (101)", "note": "The film leaves its phase with the dopants in the middle, so no value here counts from that. The undoped film may have such a lower form too, whether or not its own record has found one, so this doesn't show that the dopants cause it."}], "agreement": {"margin": 0.03, "all methods": {"on_each_member's_sign": {"agree": 5, "disagree": 0}, "on_each_pair's_order": {"agree": 9, "disagree": 1}}, "r²SCAN against r²SCAN+rVV10": {"on_each_member's_sign": {"agree": 5, "disagree": 0}, "on_each_pair's_order": {"agree": 10, "disagree": 0}, "mean_difference": 0.0126, "mean_absolute_difference_as_percent_of_the_mean_size": 3.6, "mean_absolute_difference_in_changes_between_members_as_percent_of_their_mean_size": 8.5}, "PBEsol against r²SCAN+rVV10": {"on_each_member's_sign": {"agree": 5, "disagree": 0}, "on_each_pair's_order": {"agree": 9, "disagree": 0, "too_close_to_tell": 1}, "mean_difference": 0.0244, "mean_absolute_difference_as_percent_of_the_mean_size": 5.8, "mean_absolute_difference_in_changes_between_members_as_percent_of_their_mean_size": 15.4}, "LDA against r²SCAN+rVV10": {"on_each_member's_sign": {"agree": 5, "disagree": 0}, "on_each_pair's_order": {"agree": 9, "disagree": 1}, "mean_difference": -0.0194, "mean_absolute_difference_as_percent_of_the_mean_size": 15.5, "mean_absolute_difference_in_changes_between_members_as_percent_of_their_mean_size": 40.2}, "one-shot HSE06 against r²SCAN+rVV10": {"on_each_member's_sign": {"agree": 5, "disagree": 0}, "on_each_pair's_order": {"agree": 10, "disagree": 0}, "mean_difference": -0.012, "mean_absolute_difference_as_percent_of_the_mean_size": 2.3, "mean_absolute_difference_in_changes_between_members_as_percent_of_their_mean_size": 5.6}}}, {"quantity": "the segregation energy from the second to the top layer, in eV for each atom of the first-named dopant", "methods_and_checks": ["Single points, in VASP unless another code is named, on r²SCAN+rVV10 structures that the learned potential PET-MAD searched, at 0 K with static nuclei. One-shot HSE06 is HSE06's energy and levels on r²SCAN+rVV10's orbitals, without self-consistency. Each member is in the lowest form that was found to keep its phase and its dopants' depth, and their sites in those needn't be alike. r²SCAN+rVV10's segregation energies, against 4 estimated from annealed surfaces (Y in ZrO2 and Al2O3, Ca in MgO and Mg in Al2O3): 143% off on average (our mark is 50%), and 3 are too large in size; 4 of 4 have the right sign. This missed our marks. Their trends across dopants, and the solution energies, are unchecked. A search with twice the effort, from another seed, found a lower form, by over 0.05 eV a cell, in 3 of 35 of the dopants' depths that keep their phase. The largest gain was 1.05 eV a cell, or 70% of their mean solution energy."], "members": [{"member": "antipolar orthorhombic (Pbca), (001)", "note": "Its record lists doubts. Both faces are grooved, as each outer plane has only half of its cations, in ridges. The layers here are equal groups of cations in order of height, so the top one is the ridge and half of the plane under it, and the second has the rest of that plane and half of the next. The middle has that one's other half, so a dopant there can lie as near a face as one in the second layer. Depths count from halfway up the ridge.", "r²SCAN+rVV10": -0.808, "r²SCAN": -0.708, "PBEsol": -0.751, "LDA": -0.961, "one-shot HSE06": -0.634}, {"member": "monoclinic (P2₁/c), (-111)", "note": "Its record lists doubts. With the dopants in the second layer, the O vacancy has ended at or partly at the top face, so the values there include its own segregation.", "r²SCAN+rVV10": -1.293, "r²SCAN": -1.335, "PBEsol": -1.194, "LDA": -1.126, "one-shot HSE06": -1.314}, {"member": "monoclinic (P2₁/c), (001)", "note": "Its record lists doubts. ", "r²SCAN+rVV10": -0.804, "r²SCAN": -0.745, "PBEsol": -0.647, "LDA": -0.761, "one-shot HSE06": -0.624}, {"member": "monoclinic (P2₁/c), (111)", "r²SCAN+rVV10": -1.006, "r²SCAN": -0.987, "PBEsol": -0.907, "LDA": -0.933, "one-shot HSE06": -0.968}, {"member": "polar orthorhombic (Pca2₁), (010)", "note": "Its record lists doubts. With the dopants in the middle, a lower form only narrowly fails our mark for keeping the phase, so no value here counts from there.", "r²SCAN+rVV10": -0.348, "r²SCAN": -0.254, "PBEsol": -0.154, "LDA": -0.244, "one-shot HSE06": -0.094}, {"member": "polar orthorhombic (Pca2₁), (100)", "note": "Its record lists doubts. With the dopants in the middle, the bonds of a face's layer change by 0.39 Å, though the film passes our mark, so the values that count from it include that rearrangement.", "r²SCAN+rVV10": -0.741, "r²SCAN": -0.699, "PBEsol": -0.54, "LDA": -0.566, "one-shot HSE06": -0.563}, {"member": "tetragonal (P4₂/nmc), (101)", "note": "The film leaves its phase with the dopants in the middle, so no value here counts from that. The undoped film may have such a lower form too, whether or not its own record has found one, so this doesn't show that the dopants cause it.", "r²SCAN+rVV10": -0.818, "r²SCAN": -0.782, "PBEsol": -0.676, "LDA": -0.743, "one-shot HSE06": -0.755}], "agreement": {"margin": 0.03, "all methods": {"on_each_member's_sign": {"agree": 7, "disagree": 0}, "on_each_pair's_order": {"agree": 16, "disagree": 2, "too_close_to_tell": 3}}, "r²SCAN against r²SCAN+rVV10": {"on_each_member's_sign": {"agree": 7, "disagree": 0}, "on_each_pair's_order": {"agree": 17, "disagree": 0, "too_close_to_tell": 4}, "mean_difference": 0.044, "mean_absolute_difference_as_percent_of_the_mean_size": 6.7, "mean_absolute_difference_in_changes_between_members_as_percent_of_their_mean_size": 17.7}, "PBEsol against r²SCAN+rVV10": {"on_each_member's_sign": {"agree": 7, "disagree": 0}, "on_each_pair's_order": {"agree": 18, "disagree": 0, "too_close_to_tell": 3}, "mean_difference": 0.136, "mean_absolute_difference_as_percent_of_the_mean_size": 16.3, "mean_absolute_difference_in_changes_between_members_as_percent_of_their_mean_size": 20.1}, "LDA against r²SCAN+rVV10": {"on_each_member's_sign": {"agree": 7, "disagree": 0}, "on_each_pair's_order": {"agree": 17, "disagree": 0, "too_close_to_tell": 4}, "mean_difference": 0.0691, "mean_absolute_difference_as_percent_of_the_mean_size": 13.6, "mean_absolute_difference_in_changes_between_members_as_percent_of_their_mean_size": 37.4}, "one-shot HSE06 against r²SCAN+rVV10": {"on_each_member's_sign": {"agree": 7, "disagree": 0}, "on_each_pair's_order": {"agree": 18, "disagree": 0, "too_close_to_tell": 3}, "mean_difference": 0.124, "mean_absolute_difference_as_percent_of_the_mean_size": 15.6, "mean_absolute_difference_in_changes_between_members_as_percent_of_their_mean_size": 36.2}}}, {"quantity": "the solution energy in the middle, against the dopants' and the host's own compounds, in eV for each atom of the first-named dopant", "methods_and_checks": ["Single points, in VASP unless another code is named, on r²SCAN+rVV10 structures that the learned potential PET-MAD searched, at 0 K with static nuclei. One-shot HSE06 is HSE06's energy and levels on r²SCAN+rVV10's orbitals, without self-consistency. Each member is in the lowest form that was found to keep its phase and its dopants' depth, and their sites in those needn't be alike. r²SCAN+rVV10's segregation energies, against 4 estimated from annealed surfaces (Y in ZrO2 and Al2O3, Ca in MgO and Mg in Al2O3): 143% off on average (our mark is 50%), and 3 are too large in size; 4 of 4 have the right sign. This missed our marks. Their trends across dopants, and the solution energies, are unchecked. A search with twice the effort, from another seed, found a lower form, by over 0.05 eV a cell, in 3 of 35 of the dopants' depths that keep their phase. The largest gain was 1.05 eV a cell, or 70% of their mean solution energy."], "members": [{"member": "antipolar orthorhombic (Pbca), (001)", "note": "Its record lists doubts. Both faces are grooved, as each outer plane has only half of its cations, in ridges. The layers here are equal groups of cations in order of height, so the top one is the ridge and half of the plane under it, and the second has the rest of that plane and half of the next. The middle has that one's other half, so a dopant there can lie as near a face as one in the second layer. Depths count from halfway up the ridge.", "r²SCAN+rVV10": 0.657, "r²SCAN": 0.634, "PBEsol": 0.559, "LDA": 0.509, "one-shot HSE06": 0.575}, {"member": "monoclinic (P2₁/c), (-111)", "note": "Its record lists doubts. With the dopants in the second layer, the O vacancy has ended at or partly at the top face, so the values there include its own segregation.", "r²SCAN+rVV10": 1.098, "r²SCAN": 1.123, "PBEsol": 0.997, "LDA": 0.92, "one-shot HSE06": 1.082}, {"member": "monoclinic (P2₁/c), (001)", "note": "Its record lists doubts. ", "r²SCAN+rVV10": 1.039, "r²SCAN": 1.021, "PBEsol": 0.952, "LDA": 0.967, "one-shot HSE06": 0.953}, {"member": "monoclinic (P2₁/c), (111)", "r²SCAN+rVV10": 0.947, "r²SCAN": 0.93, "PBEsol": 0.848, "LDA": 0.86, "one-shot HSE06": 0.877}, {"member": "polar orthorhombic (Pca2₁), (001), with 2 × (OH⁻ added on the polarisation's positive face and H⁺ added on its negative one)", "note": "Its record lists doubts. With the dopants in the middle, the bonds of a face's layer change by 0.50 Å, though the film passes our mark, so the values that count from it include that rearrangement. Its top is the polarisation's negative face.", "r²SCAN+rVV10": 0.188, "r²SCAN": 0.155, "PBEsol": 0.058, "LDA": 0.017, "one-shot HSE06": 0.074}, {"member": "polar orthorhombic (Pca2₁), (010)", "note": "Its record lists doubts. With the dopants in the middle, a lower form only narrowly fails our mark for keeping the phase, so no value here counts from there."}, {"member": "polar orthorhombic (Pca2₁), (100)", "note": "Its record lists doubts. With the dopants in the middle, the bonds of a face's layer change by 0.39 Å, though the film passes our mark, so the values that count from it include that rearrangement.", "r²SCAN+rVV10": 0.987, "r²SCAN": 0.94, "PBEsol": 0.855, "LDA": 0.876, "one-shot HSE06": 0.861}, {"member": "polar orthorhombic (Pca2₁), (111), with 1 × (OH⁻ added on the polarisation's positive face and H⁺ added on its negative one)", "note": "Its record lists doubts. Its top is the polarisation's negative face.", "r²SCAN+rVV10": 0.501, "r²SCAN": 0.462, "PBEsol": 0.34, "LDA": 0.273, "one-shot HSE06": 0.362}, {"member": "tetragonal (P4₂/nmc), (101)", "note": "The film leaves its phase with the dopants in the middle, so no value here counts from that. The undoped film may have such a lower form too, whether or not its own record has found one, so this doesn't show that the dopants cause it."}], "agreement": {"margin": 0.03, "all methods": {"on_each_member's_sign": {"agree": 6, "disagree": 0, "too_close_to_tell": 1}, "on_each_pair's_order": {"agree": 19, "disagree": 1, "too_close_to_tell": 1}}, "r²SCAN against r²SCAN+rVV10": {"on_each_member's_sign": {"agree": 7, "disagree": 0}, "on_each_pair's_order": {"agree": 20, "disagree": 0, "too_close_to_tell": 1}, "mean_difference": -0.0217, "mean_absolute_difference_as_percent_of_the_mean_size": 3.7, "mean_absolute_difference_in_changes_between_members_as_percent_of_their_mean_size": 6.6}, "PBEsol against r²SCAN+rVV10": {"on_each_member's_sign": {"agree": 7, "disagree": 0}, "on_each_pair's_order": {"agree": 20, "disagree": 0, "too_close_to_tell": 1}, "mean_difference": -0.115, "mean_absolute_difference_as_percent_of_the_mean_size": 14.9, "mean_absolute_difference_in_changes_between_members_as_percent_of_their_mean_size": 7.8}, "LDA against r²SCAN+rVV10": {"on_each_member's_sign": {"agree": 6, "disagree": 0, "too_close_to_tell": 1}, "on_each_pair's_order": {"agree": 19, "disagree": 1, "too_close_to_tell": 1}, "mean_difference": -0.142, "mean_absolute_difference_as_percent_of_the_mean_size": 18.4, "mean_absolute_difference_in_changes_between_members_as_percent_of_their_mean_size": 17.2}, "one-shot HSE06 against r²SCAN+rVV10": {"on_each_member's_sign": {"agree": 7, "disagree": 0}, "on_each_pair's_order": {"agree": 20, "disagree": 0, "too_close_to_tell": 1}, "mean_difference": -0.0904, "mean_absolute_difference_as_percent_of_the_mean_size": 11.7, "mean_absolute_difference_in_changes_between_members_as_percent_of_their_mean_size": 12.4}}}, {"quantity": "the solution energy in the top layer, against the dopants' and the host's own compounds, in eV for each atom of the first-named dopant", "methods_and_checks": ["Single points, in VASP unless another code is named, on r²SCAN+rVV10 structures that the learned potential PET-MAD searched, at 0 K with static nuclei. One-shot HSE06 is HSE06's energy and levels on r²SCAN+rVV10's orbitals, without self-consistency. Each member is in the lowest form that was found to keep its phase and its dopants' depth, and their sites in those needn't be alike. r²SCAN+rVV10's segregation energies, against 4 estimated from annealed surfaces (Y in ZrO2 and Al2O3, Ca in MgO and Mg in Al2O3): 143% off on average (our mark is 50%), and 3 are too large in size; 4 of 4 have the right sign. This missed our marks. Their trends across dopants, and the solution energies, are unchecked. A search with twice the effort, from another seed, found a lower form, by over 0.05 eV a cell, in 3 of 35 of the dopants' depths that keep their phase. The largest gain was 1.05 eV a cell, or 70% of their mean solution energy."], "members": [{"member": "antipolar orthorhombic (Pbca), (001)", "note": "Its record lists doubts. Both faces are grooved, as each outer plane has only half of its cations, in ridges. The layers here are equal groups of cations in order of height, so the top one is the ridge and half of the plane under it, and the second has the rest of that plane and half of the next. The middle has that one's other half, so a dopant there can lie as near a face as one in the second layer. Depths count from halfway up the ridge.", "r²SCAN+rVV10": -0.602, "r²SCAN": -0.558, "PBEsol": -0.548, "LDA": -0.691, "one-shot HSE06": -0.552}, {"member": "monoclinic (P2₁/c), (-111)", "note": "Its record lists doubts. With the dopants in the second layer, the O vacancy has ended at or partly at the top face, so the values there include its own segregation.", "r²SCAN+rVV10": -0.537, "r²SCAN": -0.517, "PBEsol": -0.533, "LDA": -0.638, "one-shot HSE06": -0.563}, {"member": "monoclinic (P2₁/c), (001)", "note": "Its record lists doubts. ", "r²SCAN+rVV10": -0.971, "r²SCAN": -0.905, "PBEsol": -0.895, "LDA": -1.075, "one-shot HSE06": -0.881}, {"member": "monoclinic (P2₁/c), (111)", "r²SCAN+rVV10": -0.792, "r²SCAN": -0.791, "PBEsol": -0.735, "LDA": -0.793, "one-shot HSE06": -0.831}, {"member": "polar orthorhombic (Pca2₁), (001), with 2 × (OH⁻ added on the polarisation's positive face and H⁺ added on its negative one)", "note": "Its record lists doubts. With the dopants in the middle, the bonds of a face's layer change by 0.50 Å, though the film passes our mark, so the values that count from it include that rearrangement. Its top is the polarisation's negative face.", "r²SCAN+rVV10": -0.883, "r²SCAN": -0.871, "PBEsol": -0.792, "LDA": -0.874, "one-shot HSE06": -0.887}, {"member": "polar orthorhombic (Pca2₁), (010)", "note": "Its record lists doubts. With the dopants in the middle, a lower form only narrowly fails our mark for keeping the phase, so no value here counts from there.", "r²SCAN+rVV10": -0.814, "r²SCAN": -0.753, "PBEsol": -0.667, "LDA": -0.78, "one-shot HSE06": -0.681}, {"member": "polar orthorhombic (Pca2₁), (100)", "note": "Its record lists doubts. With the dopants in the middle, the bonds of a face's layer change by 0.39 Å, though the film passes our mark, so the values that count from it include that rearrangement.", "r²SCAN+rVV10": -0.558, "r²SCAN": -0.529, "PBEsol": -0.53, "LDA": -0.65, "one-shot HSE06": -0.519}, {"member": "polar orthorhombic (Pca2₁), (111), with 1 × (OH⁻ added on the polarisation's positive face and H⁺ added on its negative one)", "note": "Its record lists doubts. Its top is the polarisation's negative face.", "r²SCAN+rVV10": -0.657, "r²SCAN": -0.637, "PBEsol": -0.656, "LDA": -0.778, "one-shot HSE06": -0.686}, {"member": "tetragonal (P4₂/nmc), (101)", "note": "The film leaves its phase with the dopants in the middle, so no value here counts from that. The undoped film may have such a lower form too, whether or not its own record has found one, so this doesn't show that the dopants cause it.", "r²SCAN+rVV10": -1.115, "r²SCAN": -1.124, "PBEsol": -1.099, "LDA": -1.198, "one-shot HSE06": -1.199}], "agreement": {"margin": 0.03, "all methods": {"on_each_member's_sign": {"agree": 9, "disagree": 0}, "on_each_pair's_order": {"agree": 29, "disagree": 0, "too_close_to_tell": 7}}, "r²SCAN against r²SCAN+rVV10": {"on_each_member's_sign": {"agree": 9, "disagree": 0}, "on_each_pair's_order": {"agree": 33, "disagree": 0, "too_close_to_tell": 3}, "mean_difference": 0.0271, "mean_absolute_difference_as_percent_of_the_mean_size": 3.8, "mean_absolute_difference_in_changes_between_members_as_percent_of_their_mean_size": 13.0}, "PBEsol against r²SCAN+rVV10": {"on_each_member's_sign": {"agree": 9, "disagree": 0}, "on_each_pair's_order": {"agree": 31, "disagree": 0, "too_close_to_tell": 5}, "mean_difference": 0.0527, "mean_absolute_difference_as_percent_of_the_mean_size": 6.8, "mean_absolute_difference_in_changes_between_members_as_percent_of_their_mean_size": 23.3}, "LDA against r²SCAN+rVV10": {"on_each_member's_sign": {"agree": 9, "disagree": 0}, "on_each_pair's_order": {"agree": 32, "disagree": 0, "too_close_to_tell": 4}, "mean_difference": -0.0609, "mean_absolute_difference_as_percent_of_the_mean_size": 9.1, "mean_absolute_difference_in_changes_between_members_as_percent_of_their_mean_size": 27.4}, "one-shot HSE06 against r²SCAN+rVV10": {"on_each_member's_sign": {"agree": 9, "disagree": 0}, "on_each_pair's_order": {"agree": 31, "disagree": 0, "too_close_to_tell": 5}, "mean_difference": 0.0144, "mean_absolute_difference_as_percent_of_the_mean_size": 7.1, "mean_absolute_difference_in_changes_between_members_as_percent_of_their_mean_size": 34.6}}}, {"quantity": "the change in the top's vacuum level over the bottom's, with the dopants in the top layer, in eV", "methods_and_checks": [{"for": ["antipolar orthorhombic (Pbca), (001)", "monoclinic (P2₁/c), (-111)", "monoclinic (P2₁/c), (001)", "monoclinic (P2₁/c), (111)", "polar orthorhombic (Pca2₁), (010)", "polar orthorhombic (Pca2₁), (100)", "tetragonal (P4₂/nmc), (101)"], "about": "Single points, in VASP unless another code is named, on r²SCAN+rVV10 structures that the learned potential PET-MAD searched, at 0 K with static nuclei. One-shot HSE06 is HSE06's energy and levels on r²SCAN+rVV10's orbitals, without self-consistency. Each member is in the lowest form that was found to keep its phase and its dopants' depth, and their sites in those needn't be alike. It hasn't been checked against measurements. A search with twice the effort, from another seed, found a lower form, by over 0.05 eV a cell, in 3 of 35 of the dopants' depths that keep their phase. The largest gain was 1.05 eV a cell, or 70% of their mean solution energy. A doped film often has several nearly tied forms, and which is lowest can change the vacuum's step by 1 eV, or as much as its whole size."}, {"for": ["polar orthorhombic (Pca2₁), (001), with 2 × (OH⁻ added on the polarisation's positive face and H⁺ added on its negative one)", "polar orthorhombic (Pca2₁), (111), with 1 × (OH⁻ added on the polarisation's positive face and H⁺ added on its negative one)"], "about": "Single points, in VASP unless another code is named, on r²SCAN+rVV10 structures that the learned potential PET-MAD searched, at 0 K with static nuclei. One-shot HSE06 is HSE06's energy and levels on r²SCAN+rVV10's orbitals, without self-consistency. Each member is in the lowest form that was found to keep its phase and its dopants' depth, and their sites in those needn't be alike. It hasn't been checked against measurements. A search with twice the effort, from another seed, found a lower form, by over 0.05 eV a cell, in 3 of 35 of the dopants' depths that keep their phase. The largest gain was 1.05 eV a cell, or 70% of their mean solution energy. With hydrogen on the faces, the levels depend on which of several nearly tied arrangements is lowest. In 33 of our first 94 watered films with several forms, those within 0.1 eV of each other differed by over 0.5 eV in the vacuum's step, and by up to 1.9 eV, or 30% of an ionisation energy. A doped film often has several nearly tied forms, and which is lowest can change the vacuum's step by 1 eV, or as much as its whole size."}], "members": [{"member": "antipolar orthorhombic (Pbca), (001)", "note": "Its record lists doubts. Both faces are grooved, as each outer plane has only half of its cations, in ridges. The layers here are equal groups of cations in order of height, so the top one is the ridge and half of the plane under it, and the second has the rest of that plane and half of the next. The middle has that one's other half, so a dopant there can lie as near a face as one in the second layer. Depths count from halfway up the ridge.", "r²SCAN+rVV10": -2.4, "r²SCAN": -2.41, "PBEsol": -2.24, "LDA": -2.26}, {"member": "monoclinic (P2₁/c), (-111)", "note": "Its record lists doubts. With the dopants in the second layer, the O vacancy has ended at or partly at the top face, so the values there include its own segregation.", "r²SCAN+rVV10": -1.67, "r²SCAN": -1.68, "PBEsol": -1.61, "LDA": -1.63}, {"member": "monoclinic (P2₁/c), (001)", "note": "Its record lists doubts. "}, {"member": "monoclinic (P2₁/c), (111)", "r²SCAN+rVV10": -0.63, "r²SCAN": -0.63, "PBEsol": -0.61, "LDA": -0.63}, {"member": "polar orthorhombic (Pca2₁), (001), with 2 × (OH⁻ added on the polarisation's positive face and H⁺ added on its negative one)", "note": "Its record lists doubts. With the dopants in the middle, the bonds of a face's layer change by 0.50 Å, though the film passes our mark, so the values that count from it include that rearrangement. Its top is the polarisation's negative face.", "r²SCAN+rVV10": -0.43, "r²SCAN": -0.43, "PBEsol": -0.41, "LDA": -0.43}, {"member": "polar orthorhombic (Pca2₁), (010)", "note": "Its record lists doubts. With the dopants in the middle, a lower form only narrowly fails our mark for keeping the phase, so no value here counts from there.", "r²SCAN+rVV10": -2.37, "r²SCAN": -2.38, "PBEsol": -2.21, "LDA": -2.22}, {"member": "polar orthorhombic (Pca2₁), (100)", "note": "Its record lists doubts. With the dopants in the middle, the bonds of a face's layer change by 0.39 Å, though the film passes our mark, so the values that count from it include that rearrangement.", "r²SCAN+rVV10": -2.11, "r²SCAN": -2.12, "PBEsol": -2.02, "LDA": -2.03}, {"member": "polar orthorhombic (Pca2₁), (111), with 1 × (OH⁻ added on the polarisation's positive face and H⁺ added on its negative one)", "note": "Its record lists doubts. Its top is the polarisation's negative face.", "r²SCAN+rVV10": -0.67, "r²SCAN": -0.67, "PBEsol": -0.65, "LDA": -0.67}, {"member": "tetragonal (P4₂/nmc), (101)", "note": "The film leaves its phase with the dopants in the middle, so no value here counts from that. The undoped film may have such a lower form too, whether or not its own record has found one, so this doesn't show that the dopants cause it.", "r²SCAN+rVV10": -0.52, "r²SCAN": -0.52, "PBEsol": -0.52, "LDA": -0.54}]}, {"quantity": "the segregation energy from the middle to the bottom layer, in eV for each atom of the first-named dopant", "methods_and_checks": ["Single points, in VASP unless another code is named, on r²SCAN+rVV10 structures that the learned potential PET-MAD searched, at 0 K with static nuclei. One-shot HSE06 is HSE06's energy and levels on r²SCAN+rVV10's orbitals, without self-consistency. Each member is in the lowest form that was found to keep its phase and its dopants' depth, and their sites in those needn't be alike. r²SCAN+rVV10's segregation energies, against 4 estimated from annealed surfaces (Y in ZrO2 and Al2O3, Ca in MgO and Mg in Al2O3): 143% off on average (our mark is 50%), and 3 are too large in size; 4 of 4 have the right sign. This missed our marks. Their trends across dopants, and the solution energies, are unchecked. A search with twice the effort, from another seed, found a lower form, by over 0.05 eV a cell, in 3 of 35 of the dopants' depths that keep their phase. The largest gain was 1.05 eV a cell, or 70% of their mean solution energy."], "members": [{"member": "polar orthorhombic (Pca2₁), (001), with 2 × (OH⁻ added on the polarisation's positive face and H⁺ added on its negative one)", "note": "Its record lists doubts. With the dopants in the middle, the bonds of a face's layer change by 0.50 Å, though the film passes our mark, so the values that count from it include that rearrangement. Its top is the polarisation's negative face.", "r²SCAN+rVV10": -1.038, "r²SCAN": -0.991, "PBEsol": -0.817, "LDA": -0.84, "one-shot HSE06": -0.89}, {"member": "polar orthorhombic (Pca2₁), (111), with 1 × (OH⁻ added on the polarisation's positive face and H⁺ added on its negative one)", "note": "Its record lists doubts. Its top is the polarisation's negative face.", "r²SCAN+rVV10": -1.594, "r²SCAN": -1.527, "PBEsol": -1.39, "LDA": -1.487, "one-shot HSE06": -1.48}], "agreement": {"margin": 0.03, "all methods": {"on_each_member's_sign": {"agree": 2, "disagree": 0}, "on_each_pair's_order": {"agree": 1, "disagree": 0}}, "r²SCAN against r²SCAN+rVV10": {"on_each_member's_sign": {"agree": 2, "disagree": 0}, "on_each_pair's_order": {"agree": 1, "disagree": 0}, "mean_difference": 0.057, "mean_absolute_difference_as_percent_of_the_mean_size": 4.3, "mean_absolute_difference_in_changes_between_members_as_percent_of_their_mean_size": 3.6}, "PBEsol against r²SCAN+rVV10": {"on_each_member's_sign": {"agree": 2, "disagree": 0}, "on_each_pair's_order": {"agree": 1, "disagree": 0}, "mean_difference": 0.213, "mean_absolute_difference_as_percent_of_the_mean_size": 16.1, "mean_absolute_difference_in_changes_between_members_as_percent_of_their_mean_size": 3.1}, "LDA against r²SCAN+rVV10": {"on_each_member's_sign": {"agree": 2, "disagree": 0}, "on_each_pair's_order": {"agree": 1, "disagree": 0}, "mean_difference": 0.153, "mean_absolute_difference_as_percent_of_the_mean_size": 11.6, "mean_absolute_difference_in_changes_between_members_as_percent_of_their_mean_size": 16.4}, "one-shot HSE06 against r²SCAN+rVV10": {"on_each_member's_sign": {"agree": 2, "disagree": 0}, "on_each_pair's_order": {"agree": 1, "disagree": 0}, "mean_difference": 0.131, "mean_absolute_difference_as_percent_of_the_mean_size": 10.0, "mean_absolute_difference_in_changes_between_members_as_percent_of_their_mean_size": 6.1}}}]}